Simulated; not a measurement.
{"formula": "MgNi3F8", "space_group": "R-3m", "property": "relaxed structure and formation energy", "method": {"name": "r²SCAN+U+rVV10 (U = 2.4 eV on Ni)", "program": "dft", "known_error": "On oxides and halides with a U in our tests, it missed measured formation enthalpies by 0.03 eV per atom and volumes by 2% on average; but in 131 F-rich crystals, r²SCAN+rVV10, mostly without a U, made every volume smaller than the measured one, by 6% on average. Its competing phases and elements may have used one too. Put on one zero, their energies agreed within 0.13 meV per atom in nine of ten, but about one magnetic run in fifty ended in another state."}, "notes": ["A learned potential took the relaxation's first steps, and DFT finished it. No distortion of lower symmetry was looked for, except any that an order of spins or orbitals brings, so the crystal may be unstable against one.", "The hull is built from a list of measured and predicted phases of these elements, in the same method. Most of those were relaxed by a learned potential and then loosely by DFT, which in a few left the potential's cell as it was.", "The energies of the metals with a U, and of O₂, F₂ and Cl₂, each have a shift that is fitted to measured formation enthalpies.", "In our tests on fluorides of Cr and Co, the method favoured the metal's higher valence by about 0.2 eV per metal atom, which bears on the energy above the hull.", "A label such as F1 counts that element's sites, in the structure's order.", "The formation energy is relative to hcp Mg, Ni's fitted energy and F₂'s fitted energy.", "Our list of phases has no other structure of this formula, so none was compared.", "In our tests on five chlorides and bromides, the gap in r²SCAN with a U was up to 1.5 eV too narrow. We have tested no fluoride, whose gap may be several eV too narrow.", "r²SCAN+U+rVV10 can choose the wrong magnetic order, or give one to a crystal that really has none."], "caution": "Some of these results are doubtful; see the notes after them.", "values": {"formation_energy_eV_per_atom": -2.578, "energy_above_hull_meV_per_atom": 106, "band_gap_eV": 4.99, "gap_is_direct": false, "least_direct_gap_eV": 5.14, "density_g_per_cm3": 4.36, "volume_Å3_per_atom": 11.18, "magnetic_order": "ferromagnetic", "kind_of_order_is_decided_in_this_method": false, "net_moment_μB_per_formula_unit": 6.0, "dimensions_of_bonding": 2, "is_polar": false, "nearest_neighbours_Å": {"Mg–F": 2.0, "Ni–F": 2.02}, "neighbours": {"Mg": "6 F at 2.00 Å [MgF₆ octahedron, angles 80 to 100°]", "Ni": "6 F at 2.02 Å [NiF₆ octahedron, angles 80 to 100°]", "F1": "3 Ni at 2.02 Å", "F2": "1 Mg at 2.00 Å and 2 Ni at 2.02 Å"}, "shortest_distances_of_other_pairs_Å": {"Mg–Ni": 3.08, "Ni–Ni": 3.08}, "lowest_mixture_of_other_formulas": [{"formula": "NiF2", "space_group": "P4_2/mnm", "share_of_atoms": 0.75, "formation_energy_eV_per_atom": -2.294, "structure_is_from": "the Materials Project"}, {"formula": "MgF2", "space_group": "P4_2/mnm", "share_of_atoms": 0.25, "formation_energy_eV_per_atom": -3.853, "structure_is_from": "the Materials Project"}], "energy_above_that_mixture_meV_per_atom": 106}, "structure": {"cell": {"a": 6.156, "c": 12.263}, "sites": [["Mg", "3a", 0, 0, 0], ["Ni", "9e", 0.5, 0, 0], ["F", "6c", 0, 0, 0.2547], ["F", "18h", 0.1657, 0.8343, 0.0769]], "relaxed_in": "r²SCAN+U+rVV10 (U = 2.4 eV on Ni)", "before_relaxation": {"source": "a calculated one from the Alexandria database", "space_group": "R-3m", "cell": {"a": 6.232, "c": 13.101}, "sites": [["Mg", "3a", 0, 0, 0], ["Ni", "9e", 0.5, 0, 0], ["F", "6c", 0, 0, 0.2589], ["F", "18h", 0.1659, 0.8341, 0.0727]]}}, "notes_on_the_results": {"notes": ["Another state ties with parallel spins, which are shown by convention.", "Through its 6 F, Mg shares edges with 6 Ni. Through its 6 F, Ni shares edges with 2 Mg and 4 Ni.", "The strongest bonds, judged by their lengths, form layers, and the shortest contact between those is F–F at 2.81 Å.", "The magnetic order is undecided, since the lowest states are too close to rank with confidence.", "The gap depends on the order: in r²SCAN+U+rVV10 and on the same k-points, another state, with opposed spins and no net moment, has a gap that is 0.16 eV wider.", "Occupations of the d shells' natural orbitals, out of 1 for each spin, with U = 2.4 eV on Ni: Ni, majority 1.00 × 5 and minority 1.00 × 3, 0.10 × 2.", "The band gap runs from the top of the valence bands at Γ in the majority spin to the bottom of the conduction bands at the zone-boundary point k = (0, 0.5, 1) in the other. The least direct gap within one spin lies at a point near k = (0, 0.4, 0.8). Here k is in the reciprocal axes of the conventional cell."]}, "run_times": {"relaxation_and_ground_state": ["The learned potential PET-OMat, first guess at the structure, which DFT may not use (12 atoms): 6 s on 4 vCPUs (Intel Xeon).", "r²SCAN+U+rVV10 single point, 7 runs: from 6 s (12 atoms, 80 k-points, light settings) to 13 s (12 atoms, 98 k-points, spin-polarised, light settings) on 4 vCPUs (AMD EPYC), summing to 67 s.", "r²SCAN+U+rVV10 single point, 4 runs (24 atoms, spin-polarised, light settings): from 7 s (49 k-points) to 13 s (48 k-points) on 16 vCPUs (AMD EPYC), summing to 44 s.", "r²SCAN+U+rVV10 relaxation, 6 runs (spin-polarised): from 7 s (12 atoms, 80 k-points, 2 steps) to 26 s (12 atoms, 400 k-points, 4 steps) on 16 vCPUs (AMD EPYC), summing to 84 s.", "r²SCAN+U+rVV10 single point with band energies, 2 runs (12 atoms, 400 k-points, spin-polarised): 11 s (bands at 21 k-points) and 13 s (bands at 69 k-points) on 16 vCPUs (AMD EPYC).", "Together these used 45 vCPU-minutes."]}}